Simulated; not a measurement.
{"material": "amorphous Ge₂₂Si₉Sb₅Te₆₄", "family": "selector and phase-change alloys", "design": {"base": "Te", "second": "Si", "second_percent": 9, "third": "Sb", "third_percent": 5, "fourth": "Ge", "fourth_percent": 22}, "nominal_atomic_percent": {"Ge": 22.0, "Sb": 5.0, "Si": 9.0, "Te": 64.0}, "method": "One cell of this glass, which learned potentials quenched from the melt and DFT then relaxed. One cell's values scatter about the glass's. The melts were cooled under a load, which was chosen to bring six trial glasses near their measured densities. So fast a quench leaves more disorder than a real glass has, and the composition may really crystallise or unmix. VASP then calculated the cells in r²SCAN+rVV10 at one k-point, without spin. A cell counts as relaxed if no force is over 0.15 eV/Å. A learned potential proposes how the ions follow a strain or a field, and directions in which it slides are pinned. That can leave one cell's modulus a fifth too high. The moduli are Voigt's averages, an upper bound. Neighbours are counted within 0.4 Å of the sum of their covalent radii but not across four-membered rings, and their means are over the atoms. The mean bond length averages each kind of bond's median. The formation energy is from the elements' crystals and molecules, whose runs had their own cutoff and k-meshes, with no correction. The electrons' responses are plain r²SCAN's. The spectrum is of independent electrons on a finer mesh, with the empty bands raised by HSE06's shift. Tauc's line is fitted where α is 100,000 to 400,000 per cm. The index is at 1550 nm, from that spectrum alone. The index leaves out the defects' absorption, below the Tauc gap or under 0.25 eV in r²SCAN. A nearly gapless cell's index can be a fifth from the others'.", "check_against_measurements": {"summary": "Against measurements on chalcogenide films and glasses, this method's mean error, and its root-mean-square error in a change, were: density 3% low and 4% (32 cases, and 1 with no value); Young's modulus 14% low and 20% (32 cases); index 7% high and 11% (18 cases); dielectric constant κ 4% high and 24% (8 cases, and 2 with no value); Tauc gap 22% low and 29% (27 cases). Over amorphous materials of all sorts, they were 1% high and 2% for 50 bond lengths, and 1% high and 13% for 53 coordination numbers. Between like materials the Tauc gap did no better than predicting no change. There were too few cases to judge dielectric constant κ. No formation energy or thermal conductivity was compared.", "properties": {"density": {"bar": "met", "least_change_taken_as_resolved": "10%"}, "Young's modulus": {"bar": "missed, with an error in a change of 20%, against a bar of 13% and 44% for predicting no change", "least_change_taken_as_resolved": "22%"}, "refractive index": {"bar": "missed, with an error in a change of 11%, against a bar of 3.5% and 22% for predicting no change", "least_change_taken_as_resolved": "13%"}, "mean bond length": {"bar": "missed, with an error in a change of 2.7% among films, against a bar of 2% and 22% for predicting no change", "least_change_taken_as_resolved": "4%"}, "mean coordination number": {"bar": "missed, with an error in a change of 13% (15% among films), against a bar of 10% and 69% for predicting no change", "least_change_taken_as_resolved": "17%"}}, "failed": {"Tauc gap, between like materials": "an error in a change of 29%, against a bar of 9% and 24% for predicting no change"}}, "atoms_in_the_cell": {"Ge": 22, "Sb": 4, "Si": 9, "Te": 63}, "density_g_per_cm3": 5.106, "youngs_modulus_gpa": 18.816, "mean_coordination": 2.633, "mean_bond_length_angstrom": 2.638, "formation_energy_ev_per_atom": 0.044, "bulk_modulus_gpa": 17.202, "shear_modulus_gpa": 7.14, "failures": [], "structure_from_the_learned_potential": {"cubic_cell_side_angstrom": 14.94, "positions_angstrom": {"Ge": [[14.044, 4.059, 12.545], [12.303, 8.253, 11.68], [4.147, 13.832, 9.22], [13.118, 5.189, 9.514], [6.543, 6.424, 6.954], [5.461, 6.072, 12.686], [8.558, 0.112, 3.19], [1.954, 12.699, 1.016], [5.811, 6.644, 0.115], [11.154, 13.645, 10.079], [6.089, 11.506, 5.618], [6.317, 6.916, 4.515], [9.223, 8.844, 5.796], [10.446, 11.587, 3.661], [14.134, 6.424, 4.85], [9.427, 7.007, 9.216], [12.434, 14.138, 6.243], [2.567, 4.061, 14.602], [10.895, 2.15, 8.259], [1.004, 9.477, 11.489], [5.352, 0.244, 5.088], [14.404, 2.429, 14.38]], "Sb": [[8.731, 8.736, 1.988], [13.523, 5.78, 1.314], [1.113, 11.179, 7.79], [2.282, 5.818, 10.864]], "Si": [[9.163, 0.242, 14.421], [8.727, 7.763, 12.997], [7.492, 14.305, 11.293], [9.394, 12.91, 13.957], [3.055, 5.82, 5.633], [1.668, 14.836, 6.445], [11.062, 1.241, 0.357], [13.554, 7.907, 6.728], [2.89, 0.703, 0.587]], "Te": [[13.575, 10.389, 10.723], [7.164, 1.994, 4.628], [7.23, 12.305, 12.848], [4.054, 8.015, 11.712], [2.096, 11.923, 11.892], [7.514, 4.931, 1.037], [14.367, 0.968, 5.982], [4.152, 3.963, 11.979], [14.321, 10.12, 5.818], [11.167, 9.056, 3.599], [5.241, 0.448, 10.986], [8.739, 1.36, 12.204], [1.724, 1.537, 13.381], [3.17, 1.62, 5.355], [8.786, 4.992, 6.994], [10.876, 1.683, 2.783], [0.915, 4.494, 5.511], [8.542, 3.069, 9.017], [12.535, 13.1, 3.824], [4.6, 5.068, 3.708], [5.644, 13.152, 3.506], [14.896, 7.03, 8.618], [3.579, 7.002, 1.455], [11.201, 8.556, 7.656], [4.234, 11.382, 10.177], [0.311, 3.533, 1.648], [8.702, 13.531, 9.221], [0.154, 7.669, 2.749], [7.901, 5.663, 11.865], [7.3, 8.499, 8.325], [12.172, 5.141, 3.719], [2.698, 8.256, 5.248], [0.486, 6.225, 13.069], [1.249, 14.823, 2.315], [7.262, 0.749, 0.932], [11.009, 3.701, 14.863], [3.32, 9.362, 7.768], [4.072, 13.589, 14.736], [12.153, 9.327, 14.207], [4.291, 2.633, 1.22], [8.928, 11.605, 5.859], [11.467, 12.487, 12.533], [2.641, 10.63, 2.384], [10.285, 0.638, 6.237], [8.566, 6.018, 3.458], [8.961, 11.791, 1.399], [12.284, 4.102, 7.219], [12.274, 1.052, 10.147], [1.77, 14.824, 8.973], [6.212, 9.319, 3.524], [10.45, 7.183, 14.835], [2.232, 12.555, 5.57], [5.966, 13.956, 7.348], [11.541, 4.517, 12.158], [0.141, 3.4, 10.247], [14.774, 12.126, 14.506], [9.741, 9.229, 11.227], [3.296, 9.526, 14.809], [13.064, 0.233, 14.136], [4.333, 5.246, 7.752], [6.857, 8.978, 14.265], [0.345, 9.378, 14.258], [12.497, 12.347, 8.16]]}}, "structure_relaxed_by_dft": {"cubic_cell_side_angstrom": 15.0, "positions_angstrom": {"Ge": [[13.976, 4.09, 12.554], [12.538, 8.092, 11.647], [4.23, 14.003, 9.191], [12.997, 5.088, 9.506], [6.617, 6.367, 6.977], [5.432, 6.125, 12.603], [8.626, 0.164, 3.31], [1.973, 12.804, 1.096], [5.835, 6.673, 14.969], [11.228, 13.528, 10.278], [6.13, 11.692, 5.793], [6.286, 6.894, 4.551], [9.144, 8.796, 5.68], [10.433, 11.588, 3.525], [14.214, 6.46, 4.921], [9.597, 7.005, 9.214], [12.455, 14.016, 6.272], [2.544, 4.117, 14.578], [10.871, 1.989, 8.273], [1.184, 9.675, 11.501], [5.371, 0.322, 5.059], [14.362, 2.507, 14.444]], "Sb": [[8.679, 8.75, 1.797], [13.551, 5.92, 1.351], [1.265, 11.244, 7.95], [2.2, 5.835, 10.88]], "Si": [[9.198, 0.264, 14.55], [8.699, 7.719, 12.871], [7.551, 14.337, 11.377], [9.472, 12.987, 14.092], [3.04, 5.793, 5.757], [1.663, 14.935, 6.468], [11.076, 1.333, 0.388], [13.589, 7.965, 6.794], [2.805, 0.765, 0.597]], "Te": [[13.717, 10.384, 10.75], [7.186, 2.081, 4.637], [7.277, 12.376, 12.982], [3.892, 8.054, 11.765], [2.256, 12.112, 11.958], [7.216, 4.741, 1.092], [14.364, 0.84, 5.901], [4.112, 3.99, 11.964], [14.457, 10.22, 6.007], [11.131, 9.063, 3.36], [5.358, 0.503, 11.011], [8.789, 1.333, 12.306], [1.673, 1.65, 13.427], [3.135, 1.657, 5.318], [8.868, 4.942, 6.961], [10.91, 1.723, 2.838], [0.881, 4.479, 5.717], [8.548, 3.022, 8.974], [12.529, 13.073, 3.78], [4.5, 5.106, 3.784], [5.771, 13.225, 3.575], [14.759, 7.024, 8.77], [3.697, 7.34, 1.315], [11.233, 8.615, 7.545], [4.296, 11.544, 10.13], [0.313, 3.643, 1.613], [8.776, 13.474, 9.341], [0.19, 7.705, 2.839], [7.827, 5.683, 11.624], [7.484, 8.5, 8.253], [12.216, 5.23, 3.772], [2.631, 8.234, 5.362], [0.484, 6.182, 13.135], [1.127, 14.931, 2.302], [7.325, 0.835, 1.028], [11.026, 3.798, 14.967], [3.354, 9.324, 7.827], [4.111, 13.746, 14.909], [12.712, 8.86, 14.315], [4.26, 2.652, 1.197], [9.018, 11.568, 5.792], [11.549, 12.308, 12.739], [2.643, 10.815, 2.582], [10.267, 0.438, 6.268], [8.457, 6.021, 3.225], [8.759, 11.93, 1.395], [12.286, 3.888, 7.194], [12.216, 0.97, 10.229], [1.832, 0.029, 8.988], [6.285, 9.363, 3.801], [10.212, 7.215, 14.799], [2.387, 12.646, 5.707], [6.104, 14.29, 7.374], [11.451, 4.553, 12.214], [0.031, 3.362, 10.287], [14.989, 12.188, 14.509], [9.946, 9.149, 11.207], [3.741, 9.884, 0.16], [13.071, 0.271, 14.28], [4.384, 5.269, 7.861], [6.836, 9.017, 14.067], [0.503, 9.499, 14.202], [12.667, 12.294, 8.323]]}}, "run_times": ["melt and quench on a learned NEP in LAMMPS, and an anneal on PET-MAD-S 1.6, 6 runs (98 to 102 atoms): 970 to 1,013 s each on 4 vCPUs (AMD EPYC).", "r²SCAN+rVV10 relaxation in VASP, 6 runs (98 to 102 atoms): 536 to 1,387 s each on 16 vCPUs (AMD EPYC).", "r²SCAN response to a field in VASP, 4 runs (98 to 102 atoms): 1,825 to 3,833 s each on 16 vCPUs (AMD EPYC, Intel Xeon).", "r²SCAN+rVV10 force constants in VASP, 4 runs (98 to 102 atoms): 504 to 871 s each on 16 vCPUs (AMD EPYC, Intel Xeon).", "r²SCAN+rVV10 elastic constants in VASP, 6 runs (98 to 102 atoms): 1,169 to 2,777 s each on 16 vCPUs (AMD EPYC).", "HSE06 levels in VASP, 4 runs (98 to 102 atoms): 219 to 332 s each on 16 vCPUs (AMD EPYC, Intel Xeon).", "r²SCAN optical spectrum in VASP, 4 runs (98 to 102 atoms): 504 to 813 s each on 16 vCPUs (AMD EPYC, Intel Xeon)."]}